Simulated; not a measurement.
{"formula": "Sc8Rh", "space_group": "I4/mmm", "property": "orbital make-up of the electronic states", "method": {"name": "r²SCAN, with Löwdin's projections of the states", "program": "our DFT code", "known_error": "In our tests on 61 crystals, our DFT code and VASP agreed within 0.05 eV on a centre and 1 point on a share nine times in ten, but another choice of orbitals often changes a share by 10 to 60% of itself, and typically moves a centre by 0.1 eV, or by 0.3 for an early metal's d and 0.7 for a metal's p."}, "notes": ["Our DFT code projects the states on free atoms' orbitals, made orthogonal by Löwdin's method, and our own script averages over energy, so counts and shares are approximate.", "A shell's centre is the mean energy of the middle 80% of its filled states, over all its element's atoms, and its marks are the means around their 10% and 90% points. Its count includes its share of the bonds, so a formally empty shell has one too.", "Energies are from the Fermi level, and states are counted down to −12 eV, or −17 for Sc 3d. A shell may have gaps between its marks, so its centre is a mean and needn't be a level. Weight in a distant band can pull a mark far out, and the centre too.", "Densities of states are of both spins, and are converged to about 5%, except beside narrow peaks and in dips. Those at the Fermi level are averaged over about 0.1 eV, so beside a steep edge they take in its tail.", "The rest of the states lies in shells that aren't named, such as most elements' outer s, or in no orbital, as between the atoms. Most metals' empty p shells aren't projected on, so their neighbours' counts and shares take in part of that weight.", "The d shell of Sc is wide enough to take in part of the neighbours' states, so its weight in the filled states and at the Fermi level can be too high."], "caution": "The crystal's structure or ground state is in some doubt; see the notes after the results.", "structure": {"cell": {"a": 10.81, "c": 3.534}, "sites": [["Sc", "8h", 0.3544, 0.3544, 0], ["Sc", "8i", 0.3369, 0, 0], ["Rh", "2a", 0, 0, 0]], "relaxed_in": "r²SCAN", "starting_structure": "a calculated one from the Alexandria database"}, "values": {"filled_shells": {"Sc 3d": {"electrons_per_atom": 1.9, "centre_eV": -1.07, "lower_mark_eV": -2.7, "upper_mark_eV": -0.2}, "Rh 4d": {"electrons_per_atom": 8.4, "centre_eV": -2.75, "lower_mark_eV": -3.3, "upper_mark_eV": -1.8}}, "states_at_the_fermi_level_per_eV_per_atom": 1.01, "mean_states_per_eV_per_atom_in_ranges_from_the_fermi_level": {"−1.5 to 0 eV": 1.02, "−0.3 to 0 eV": 1.27, "0 to 0.3 eV": 1.25, "0 to 1.5 eV": 1.55}, "shares_at_the_fermi_level_percent": {"Sc 3d": 81, "Rh 4d": 2, "the rest": 17}, "states_at_the_fermi_level_per_eV_per_atom_of_its_element": {"Sc 3d": 0.92, "Rh 4d": 0.16}}, "ground_state": {"method": "r²SCAN", "program": "our DFT code", "energy_above_hull_meV_per_atom": 120, "magnetic_order": "ferrimagnetic", "kind_of_order_is_decided_in_this_method": false}, "notes_on_the_results": {"notes": ["Within 1.5 eV of the Fermi level the density of states, per eV and atom and averaged over about 0.1 eV, is highest (1.97) at +0.50 eV. Within 1.5 eV of the Fermi level it is lowest (0.65) at −0.60 eV.", "The remaining notes are on the crystal's structure and ground state.", "The magnetic order is undecided, since the lowest states are too close to rank with confidence. DFT often gives a metal weak moments that the real one lacks, so this one's may not be real."]}, "run_times": {"this_property": ["Our DFT code, r²SCAN single point with density of states (9 atoms, 11×11×11 k-mesh, 20×20×20 k-mesh for the density of states, spin-polarised): 2.1 min on 16 vCPUs (AMD EPYC)."]}}